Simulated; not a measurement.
{"formula": "Li4NiTaO6", "space_group": "C2", "property": "altermagnetism and spin splitting", "method": {"name": "r²SCAN+U (U = 2.4 eV on Ni)", "program": "dft", "known_error": "Its classing of a given order agreed with a second analysis for all 137 antiferromagnets in our tests, so it is as sure as the calculated order and structure."}, "notes": ["These values belong to the calculated collinear order, which may well not be the real one, and another order would have others.", "The values leave out spin–orbit coupling.", "The remaining notes are on the crystal's structure and ground state.", "In our tests on oxides, the gap in r²SCAN with a U missed measured ones by 0.5 eV on average, and was about as often too wide as too narrow.", "r²SCAN+U can choose the wrong magnetic order, or give one to a crystal that really has none."], "caution": "The crystal's structure or ground state is in some doubt; see the notes after the results.", "structure": {"cell": {"a": 5.017, "b": 8.864, "c": 5.058, "beta": 107.99}, "sites": [["Li", "2a", 0, 0, 0], ["Li", "2a", 0, 0.317, 0], ["Li", "2a", 0, 0.6822, 0], ["Li", "2b", 0, 0.1672, 0.5], ["Ni", "2b", 0, 0.8337, 0.5], ["Ta", "2b", 0, 0.5053, 0.5], ["O", "4c", 0.2311, 0.6615, 0.7384], ["O", "4c", 0.2405, 0.8404, 0.2793], ["O", "4c", 0.2432, 0.487, 0.2623]], "relaxed_in": "r²SCAN+U (U = 2.4 eV on Ni)", "starting_structure": "a calculated one from the Open Quantum Materials Database"}, "values": {"is_altermagnet": false, "largest_spin_moment_within_a_sphere_μB": 0.99}, "ground_state": {"method": "r²SCAN+U", "program": "dft", "energy_above_hull_meV_per_atom": 31, "magnetic_order": "antiferromagnetic", "kind_of_order_is_decided_in_this_method": false}, "notes_on_the_results": {"notes": ["In the calculated order, spins are parallel out to 5.02 Å, and opposed in all of the Ni–Ni pairs at 5.06 Å and in all at 5.09 Å. The real crystal's pattern can be another.", "It isn't an altermagnet, since a translation takes one spin's atoms to the other's, which makes the two spins' bands the same at every k-point. None of the orders that were searched is one.", "The remaining notes are on the crystal's structure and ground state.", "The magnetic order is undecided, since the lowest states are too close to rank with confidence.", "The gap depends on the order: in r²SCAN+U and on the same k-points, another state, with a net moment of 1.0 μB per formula unit, has a gap that is 0.17 eV narrower."]}}